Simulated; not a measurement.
{"formula": "Mn5Fe3", "space_group": "Cmmm", "property": "optical response and colour of a metal", "method": {"name": "r²SCAN", "program": "dft", "known_error": "In our tests on 21 metals, its reflectance near 633 nm missed the measured one by 4 percentage points in the median, but by 19 to 28 in copper, TiN and AuAl₂, and in an earlier test by 38 in VN."}, "notes": ["The spectrum is that of independent particles, without local fields or spin–orbit coupling. The free electrons' damping isn't calculated, but taken as 0.1 eV. The transitions between bands are smeared by 0.1 eV, and their lifetimes, which would smooth peaks and dips, are left out.", "A reflectance is a flat surface's at normal incidence, and the colour is that of its mirror reflection in daylight. They and ε are means over polarisations. The film is free-standing and has that mean ε, and the sunlight is AM1.5G. The sphere is far smaller than the wavelength, and a value for a range is a mean over photon energy. The dip is the lowest clear local minimum from 390 to 750 nm, and its place is only rough.", "These are the figures of the magnetic order that is given, and can change much with that order. The plasma energy and colour can be far off if the moments are false.", "The lowest plasmon is taken as the first energy at which ε₁ rises through zero with an ε₂ under 2, or under 5 if that zero is sharp. The strongest peak of energy loss can lie far higher. Over 8 eV ε₁ often grazes zero, so the plasmon can be many eV wide, and another zero could have counted. Its energy hasn't been tested against measurement.", "The remaining notes are on the crystal's structure and ground state.", "r²SCAN puts the magnetic metals Cr, Fe and Co too low in energy beside many of their compounds, so one that has been made can seem unstable, most of all where that element is among its competing phases.", "r²SCAN can give a metal moments that are too large, or that the real one lacks, and can choose the wrong order.", "r²SCAN's large moments on Mn made several metals' volumes over 5% too large in our tests."], "values": {"unscreened_plasma_energy_of_free_electrons_eV": 2.98, "least_unscreened_plasma_energy_over_polarisations_eV": 2.6, "polarisation_of_plasmon_and_onset": "along c", "lowest_plasmon_eV": 8.38, "interband_onset_eV": null, "reflectance_percent": {"450 nm": 54, "550 nm": 62, "633 nm": 62, "650 nm": 62}, "permittivity_at_633_nm": {"ε1": -1.6, "ε2": 33}, "dip_in_reflectance": {"wavelength_nm": 480, "reflectance_percent": 53}, "interband_ε2": {"0.5 eV": 43, "0.75 eV": 31, "1 eV": 36, "1.25 eV": 38, "1.5 eV": 42, "2 eV": 33, "3 eV": 21, "5 eV": 7.0}, "plasmonic_quality_−ε1/ε2_at_633_nm": 0.05, "colour_CIELAB": {"L*": 83, "a*": 0, "b*": 7, "C*": 7}, "sunlight_absorbed_by_an_opaque_piece_percent": 40, "daylight_through_a_10_nm_film_percent": 16, "width_of_hyperbolic_range_eV": 0.0, "absorption_of_a_small_sphere_in_water_um2_per_um3": {"400 to 700 nm": 11, "700 to 1350 nm": 3.0}, "mean_interband_ε2_from_800_to_2500_nm": 37}, "structure": {"cell": {"a": 7.511, "b": 7.818, "c": 3.449}, "sites": [["Mn", "2a", 0, 0, 0], ["Mn", "4e", 0.25, 0.25, 0], ["Mn", "4j", 0, 0.2441, 0.5], ["Fe", "2b", 0.5, 0, 0], ["Fe", "4h", 0.2629, 0, 0.5]], "relaxed_in": "r²SCAN", "starting_structure": "a calculated one from the Alexandria database"}, "ground_state": {"method": "r²SCAN", "program": "dft", "energy_above_hull_meV_per_atom": 71, "magnetic_order": "ferrimagnetic"}, "notes_on_the_results": {"notes": ["The free electrons' plasma energy is 2.98 eV (2.6 along a, 2.7 along b and 3.5 along c). The plasmon is given for light polarised along c, where the crystal conducts best. That polarisation's ε₁ first rises through zero at 0.62 eV, but with an ε₂ of 41 that is too damped to count as a plasmon. The lowest zero that is sharp, or has little loss, is the plasmon at 8.38 eV.", "Up to 8 eV, the mean ε₂ of the transitions between bands has a local peak of 42 at 1.5 eV. For light polarised along c, the ε₂ of the transitions between bands is already over 1 at 0.3 eV, the lowest energy that is looked at, so no onset is given. A clear window, in which it stays under 1 just above the plasmon, is looked for only where the plasmon lies under 5 eV.", "The absorption of a small sphere of it in water has no strong, clear peak between 0.5 and 5 eV, but rises to 76 μm² per μm³ by 5 eV. The sphere's plasmon needs ε₁ near −3.5 and a small ε₂.", "From 2.60 eV to 2.89 eV, ε₁ is negative for one polarisation and positive for another, and that is the widest of several such stretches. But to count as hyperbolic it has to be larger in size than ε₂ in both, and no such range is 0.05 eV wide. Within that stretch it comes nearest at 2.68 eV, where ε is 0.45 + 19i along a, −0.45 + 18i along b and −0.45 + 22i along c."]}, "run_times": {"this_property": ["r²SCAN single point with independent-particle optics (8 atoms, 900 k-points, 73 empty bands, spin-polarised): 38 min on 16 vCPUs (AMD EPYC)."]}}